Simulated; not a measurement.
{"formula": "SeS2", "space_group": "C2", "property": "quasiparticle band gap", "method": {"name": "G₀W₀ from r²SCAN, without phonons or spin–orbit coupling, but for the values that name the coupling", "program": "dft", "known_error": "In our tests on 44 semiconductors without heavy atoms, none an oxide, G₀W₀ from r²SCAN missed the measured band gap by 0.15 eV on average, and was more often too wide."}, "notes": ["For the gap with spin–orbit coupling, each band edge is moved as the coupling moves it in r²SCAN.", "Excitons absorb light below this gap: by some tens of meV in a covalent semiconductor, by up to several tenths of an eV in an oxide, and by 1 to 4 eV where molecular ions or separate groups, such as NO₂⁻ or VO₄³⁻, hold them.", "The DFT code gives the quasiparticle levels, and our own scripts extrapolate them in plane waves and k-points and interpolate them onto a denser mesh of k-points.", "Coordinates of k are in the reciprocal axes of the conventional cell.", "The remaining notes are on the crystal's structure and ground state.", "Another structure of this formula, one from Alexandria in space group P1, lies 19 meV per atom below the crystal."], "structure": {"cell": {"a": 5.325, "b": 7.829, "c": 4.545, "beta": 121.3}, "sites": [["Se", "2a", 0, 0, 0], ["S", "4c", 0.1609, 0.8219, 0.4402]], "relaxed_in": "r²SCAN+rVV10", "starting_structure": "a calculated one from the Alexandria database"}, "values": {"band_gap_eV": 2.66, "gap_type": "indirect", "valence_top_at": "near k = (0.44, 0, −0.67)", "conduction_bottom_at": "zone-boundary point k = (0.5, 0.5, −0.5)", "least_direct_gap_eV": 2.78, "least_direct_gap_at": "near k = (0.4, 0.01, −0.65)", "numerical_error_eV": 0.05, "quasiparticle_weight_at_valence_top": 0.75, "quasiparticle_weight_at_conduction_bottom": 0.77, "gap_between_the_same_states_in_r²SCAN_eV": 1.49, "gap_between_the_same_states_with_bare_exchange_eV": 7.8, "band_gap_with_spin_orbit_eV": 2.57, "conduction_bottom_with_spin_orbit_at": "near k = (0.39, 0.27, −0.55)", "least_direct_gap_with_spin_orbit_eV": 2.68}, "ground_state": {"method": "r²SCAN+rVV10", "program": "dft", "energy_above_hull_meV_per_atom": 65, "band_gap_eV": 1.47, "magnetic_order": "none"}, "notes_on_the_results": {"notes": ["G₀W₀ starts from r²SCAN without rVV10, whose gap on this structure is 1.49 eV.", "On 192 k-points, with the screening and the empty bands cut off at 100 eV, G₀W₀'s gap is an unconverged 2.62 eV. Extrapolating the mesh, from 64 and 192 points, changes that by 0.00 eV. Extrapolating the basis, by runs with harder PAW files and cutoffs of up to 400 eV on a coarser mesh, and by a remainder that is fitted to higher cutoffs in small cells, changes it by +0.04 eV. An edge lies between the mesh's points, where the correction is interpolated. The numerical error is about ±0.05 eV, mostly from the basis."]}, "run_times": {"this_property": ["G₀W₀@r²SCAN quasiparticle energies with their ground state, 5 runs (3 atoms): from 5 s (2×2×2 k-mesh, 198 bands, 100 eV screening cutoff) to 62 s (2×2×2 k-mesh, 1,485 bands, 400 eV screening cutoff) on 4 vCPUs (Intel Xeon), summing to 2.1 min.", "G₀W₀@r²SCAN quasiparticle energies with their ground state (3 atoms, 192 k-points, 198 bands, 100 eV screening cutoff): 11 s on 16 vCPUs (AMD EPYC).", "r²SCAN+rVV10 single point with band energies, 2 runs (3 atoms, 105 k-points): 5 s (bands at 4 k-points) and 7 s (bands at 65 k-points) on 4 vCPUs (Intel Xeon).", "r²SCAN single point, 2 runs (3 atoms): 5 s (105 k-points) and 11 s (8×8×8 k-mesh) on 4 vCPUs (AMD EPYC).", "r²SCAN single point with band energies, 4 runs (3 atoms, 105 k-points): from 7 s (bands at 17 k-points) to 15 s (bands at 242 k-points) on 4 vCPUs (AMD EPYC), summing to 37 s.", "r²SCAN+SOC single point with band energies (3 atoms, 105 k-points, with a search for the band edges over many further k-points): 27 s on 4 vCPUs (Intel Xeon).", "r²SCAN single point with band energies (3 atoms, 105 k-points, bands at 4 k-points): 7 s on 4 vCPUs (Intel Xeon).", "Together these used 18 vCPU-minutes."]}}